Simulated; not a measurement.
{"formula": "W", "space_group": "Im-3m", "property": "the elastic constants, and the bulk, shear and Young's moduli", "method": {"name": "small strains, starting from the crystal as relaxed in r²SCAN+rVV10", "program": "our DFT code", "run_in": "r²SCAN+rVV10", "as_run": ["Our DFT code strained the relaxed crystal, in r²SCAN+rVV10."], "in_general": "The cell is strained slightly along each independent direction, its atoms are relaxed, and the elastic constants are read from the stresses, in the ground state's own method and magnetic order. The moduli are Hill's means for a dense polycrystal at 0 K. They say how a perfect crystal gives at first, and nothing of when it yields or breaks. Our DFT code, VASP or ABINIT gives the forces and stresses, and our own scripts fit the constants to them. Outside our DFT code they also relax the atoms, and they correct VASP's stress for its cutoff."}, "notes": ["Our DFT code strained the relaxed crystal, in r²SCAN+rVV10."], "values": {"bulk_modulus_in_GPa": 328, "shear_modulus_in_GPa": 166, "Young's_modulus_in_GPa": 427}, "structure": {"cell": {"a": 3.161}, "sites": [["W", "2a", 0, 0, 0]], "relaxed_in": "r²SCAN+rVV10", "starting_structure": "a measured one from the Crystallography Open Database"}, "notes_on_the_results": {"notes": ["Elastic constants in GPa (atoms relaxed under strains of about 2%): C₁₁ = 568, C₁₂ = 208, C₄₄ = 158.", "A polycrystal, by Hill's mean: bulk modulus 328 GPa, shear modulus 166 GPa, Young's modulus 427 GPa, Poisson's ratio 0.28."]}, "run_times": {"this_calculation": ["Our DFT code, r²SCAN+rVV10 relaxation in a fixed cell for the elastic constants, 2 runs (1 atom, 30×30×30 k-mesh, 1 step): 7 to 17 s each on 16 vCPUs (AMD EPYC)."]}}